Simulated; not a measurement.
{"formula": "InSb3Te6", "space_group": "P2_1/m", "property": "Bader charges", "method": {"name": "r²SCAN+rVV10, with Bader's analysis of the density", "program": "our DFT code", "known_error": "In our tests on over 100 crystals, our DFT code's and VASP's mean charges of an element differed by 0.01 e in the median, and by about 0.3 e at most, in perchlorates, where our DFT code's match a calculation with all the electrons."}, "notes": ["Sites are numbered by element in the order of the structure's list, and are given only where an element's atoms differ by 0.05 e or more.", "A Bader charge is not an oxidation state: in a salt it's usually smaller, and in an alloy it also counts how the atoms share the space.", "Our own script averages the atoms' charges, and gives any maximum of the density on a bond between two like atoms of a non-metal or metalloid to those atoms.", "The values leave out spin–orbit coupling.", "The remaining notes are on the crystal's structure and ground state.", "Without spin–orbit coupling, a narrow gap in r²SCAN+rVV10 of a compound of Sb, Te, Hg or Tl can be too wide as well as too narrow."], "caution": "The crystal's structure or ground state is in some doubt; see the notes after the results.", "structure": {"cell": {"a": 12.768, "b": 4.25, "c": 14.131, "beta": 117.08}, "sites": [["In", "2e", 0.0472, 0.25, 0.4056], ["Sb", "2e", 0.2623, 0.25, 0.7664], ["Sb", "2e", 0.4471, 0.25, 0.3531], ["Sb", "2e", 0.9016, 0.25, 0.0655], ["Te", "2e", 0.1675, 0.25, 0.0917], ["Te", "2e", 0.4877, 0.25, 0.7661], ["Te", "2e", 0.6521, 0.25, 0.5494], ["Te", "2e", 0.6657, 0.25, 0.0717], ["Te", "2e", 0.8355, 0.25, 0.4263], ["Te", "2e", 0.9735, 0.25, 0.743]], "relaxed_in": "r²SCAN+rVV10", "starting_structure": "a calculated one from the Alexandria database"}, "values": {"mean_charges_e": {"In": 0.8, "Sb": 0.59, "Te": -0.43}, "charges_of_unlike_sites_e": {"Te1": -0.38, "Te2": -0.42, "Te3": -0.38, "Te4": -0.3, "Te5": -0.54, "Te6": -0.57}, "mean_basin_volumes_Å3": {"In": 22.1, "Sb": 26.8, "Te": 39.8}}, "ground_state": {"method": "r²SCAN+rVV10", "program": "our DFT code", "energy_above_hull_meV_per_atom": 72, "magnetic_order": "none"}, "notes_on_the_results": {"notes": ["The remaining notes are on the crystal's structure and ground state.", "The ground state's band edges weren't searched for again with spin–orbit coupling, so its gap with that may be too wide."]}, "run_times": {"this_property": ["Our DFT code, r²SCAN+rVV10 single point with Bader charges (20 atoms, 70 k-points): 34 s on 16 vCPUs (AMD EPYC)."]}}